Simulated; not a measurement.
{"formula": "GdHfN2", "space_group": "R-3m", "property": "plasma frequency and Fermi velocity", "method": {"name": "r²SCAN", "program": "The DFT code and BoltzTraP2 26.3.1", "known_error": "In our tests on 28 metals, its plasma frequencies missed the measured ones by 13% in the median and were mostly too high, most of all in the magnets Fe and FeSn, at 1.7 and 2.6 times the measured."}, "notes": ["BoltzTraP2 interpolated the bands from 5896 irreducible k-points. The sums over the Fermi surface are at 300 K, without spin–orbit coupling, averaged over magnetic domains. The plasma frequency is Drude's, unscreened. All electrons are taken to have one mean free path λ, which isn't calculated. Correlations that make electrons heavier are left out.", "These are the figures of the magnetic order that is given, and can change much with that order.", "The remaining notes are on the crystal's structure and ground state.", "r²SCAN can choose the wrong magnetic order in a metal."], "values": {"plasma_frequency_eV": 5.18, "rms_fermi_velocity_1e5_m_per_s": 7.5, "resistivity_times_mean_free_path_1e-16_ohm_m2": 14.6, "lowest_plasma_frequency_eV": 4.96, "highest_plasma_frequency_eV": 5.58, "resistivity_times_mean_free_path_along_best_axis_1e-16_ohm_m2": 12.9, "resistivity_times_mean_free_path_along_worst_axis_1e-16_ohm_m2": 15.6}, "structure": {"cell": {"a": 3.311, "c": 16.65}, "sites": [["Gd", "3a", 0, 0, 0], ["Hf", "3b", 0, 0, 0.5], ["N", "6c", 0, 0, 0.2397]], "relaxed_in": "r²SCAN", "starting_structure": "a calculated one, made by putting other elements into a structure from the Materials Project or the Crystallography Open Database and relaxing it with the learned potential PET-OMat"}, "ground_state": {"method": "r²SCAN", "program": "dft", "energy_above_hull_meV_per_atom": 0, "magnetic_order": "antiferromagnetic"}, "notes_on_the_results": {"notes": ["The plasma frequency is 4.96 eV in the ab plane and 5.58 along c, with a root mean square of 5.18. On their own k-mesh, these sums have 0.24 states per eV and atom at the Fermi level.", "The resistivity times λ is 15.6 × 10⁻¹⁶ Ω m² in the ab plane and 12.9 along c, with a harmonic mean of 14.6."]}, "run_times": {"this_property": ["r²SCAN single point with band energies, 26 runs (16 atoms, 1,000 k-points, spin-polarised): from 53 s (bands at 390 k-points) to 10 min (bands at 453 k-points) on 16 vCPUs, summing to 64 min.", "BoltzTraP2, band interpolation and Boltzmann transport, 4 runs (16 atoms): from 7 s (10 bands, 111 irreducible k-points) to 34 s (12 bands, 2,052 irreducible k-points) on 4 vCPUs (Intel Xeon), summing to 68 s.", "BoltzTraP2, band interpolation and Boltzmann transport (16 atoms, 12 bands, 5,896 irreducible k-points): 92 s on 32 vCPUs (AMD EPYC).", "Together these used 18 vCPU-hours."]}}